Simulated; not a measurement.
{"formula": "C15H18N2O2S", "space_group": "P-1", "property": "point defect", "of": {"defect": "Cl on O's site", "site": ["O", "2i", 0.3694, 0.4019, 0.7136]}, "method": {"name": "r²SCAN+rVV10 supercell at one k-point, searched from several starting structures in PBEsol, corrected for its size, and set against HSE06's band edges", "program": "VASP 6.6.1, with our DFT code for the band edges and the permittivity, and pydefect 0.10.1 for the correction"}, "notes": ["Charges from +1 to −1 were calculated, in a supercell of 152 atoms whose images lie 8.7 Å apart. There, at one mean-value k-point, away from Γ, VASP relaxed twelve defect structures with PBEsol, and then, with r²SCAN+rVV10, the best at each charge that the defect held. A relaxation stops, often at its first step in the second functional, once it is predicted to gain under 4 meV more in the first or 8 meV in the second, and that gain is counted. One that runs out of steps may have up to 50 meV left. The size correction (after Kumagai and Oba) uses a static permittivity of 3.2 to 3.7 by axis. Of two sites it is on the one that is lowest at a charge of +1, by 0.09 eV in PBEsol. Its other charges were started only there, and on another site its levels may differ.", "Only the nearest neighbours are listed, so longer bonds may be left out.", "The remaining notes are on the crystal's structure and ground state.", "In a crystal of molecules, the gap in r²SCAN+rVV10 was typically 35 to 45% narrower than by G₀W₀ in our tests."], "caution": "Some of these results are doubtful; see the notes after them.", "values": {"stable_charges": null, "transition_levels": null, "formation_energy_with_fermi_level_at_valence_band_top_eV": null, "formation_energy_with_fermi_level_in_mid_gap_eV": null}, "structure": {"cell": {"a": 7.909, "b": 7.891, "c": 11.789, "alpha": 86.65, "beta": 80.67, "gamma": 66.58}, "sites": [["C", "2i", 0.0457, 0.2266, 0.0033], ["C", "2i", 0.0592, 0.3771, 0.8206], ["C", "2i", 0.1328, 0.5776, 0.1768], ["C", "2i", 0.1504, 0.2792, 0.912], ["C", "2i", 0.1424, 0.7343, 0.9929], ["C", "2i", 0.1719, 0.9429, 0.3199], ["C", "2i", 0.2175, 0.1887, 0.5674], ["C", "2i", 0.2242, 0.9666, 0.4317], ["C", "2i", 0.2282, 0.6365, 0.084], ["C", "2i", 0.2451, 0.4647, 0.2663], ["C", "2i", 0.2509, 0.7889, 0.8921], ["C", "2i", 0.3229, 0.0396, 0.6331], ["C", "2i", 0.3234, 0.8221, 0.4966], ["C", "2i", 0.3517, 0.2295, 0.9217], ["C", "2i", 0.3714, 0.861, 0.5982], ["H", "2i", 0.0208, -0.0074, 0.3245], ["H", "2i", 0.1147, 0.152, 0.0742], ["H", "2i", 0.0883, 0.2473, 0.4234], ["H", "2i", 0.1723, 0.4987, 0.354], ["H", "2i", 0.1607, 0.907, 0.8477], ["H", "2i", 0.2368, 0.7983, 0.2948], ["H", "2i", 0.2174, 0.0242, 0.2531], ["H", "2i", 0.2797, 0.3178, 0.2527], ["H", "2i", 0.3172, 0.6748, 0.8302], ["H", "2i", 0.3642, 0.0694, 0.71], ["H", "2i", 0.3662, 0.682, 0.4672], ["H", "2i", 0.3754, 0.603, 0.0832], ["H", "2i", 0.3752, 0.4849, 0.2582], ["H", "2i", 0.3602, 0.8228, 0.9184], ["H", "2i", 0.3804, 0.1602, 1.0034], ["H", "2i", 0.3829, 0.3522, 0.9188], ["H", "2i", 0.4485, 0.1394, 0.8523], ["H", "2i", 0.4498, 0.7474, 0.6496], ["O", "2i", 0.0696, 0.653, 0.6915], ["O", "2i", 0.3694, 0.4019, 0.7136], ["N", "2i", 0.1531, 0.3699, 0.5864], ["N", "2i", 0.1719, 0.1418, 0.4698], ["S", "2i", 0.1762, 0.4552, 0.6992]], "relaxed_in": "r²SCAN+rVV10", "starting_structure": "a measured one from the Crystallography Open Database"}, "ground_state": {"method": "r²SCAN+rVV10", "program": "our DFT code", "energy_above_hull_meV_per_atom": 171, "magnetic_order": "none"}, "notes_on_the_results": {"notes": ["The band edges are HSE06's, by our DFT code, 3.9 eV apart. Aligned by the mean electrostatic potential, HSE06's valence-band top lies 0.37 eV below r²SCAN+rVV10's, and its conduction-band bottom 0.41 eV above r²SCAN+rVV10's, whose gap is 3.17 eV with the supercell's settings. Unless it is said below, a deep level stays put while those edges move, so its depth changes by that edge's shift.", "The defect's levels aren't settled, since the perfect crystal itself may gain by the distortion that the defect sets off.", "What follows is what came out all the same, and none of it is settled. As the Fermi level rises through the gap, the defect's charge goes from +1 to 0, then −1. (+1/0) lies 1.23 eV above the valence-band top and 2.72 eV below the conduction-band bottom. (0/−1) lies 2.05 eV above the valence-band top and 1.89 eV below the conduction-band bottom.", "At a charge of +1, it has 1 S at 2.06 Å, where O had 1 S at 1.45 Å, and lies 0.3 Å off the site, and 7 H atoms have moved 0.6 to 0.7 Å off their sites. At a charge of 0, with one unpaired electron and 59% of the atoms' spin on one Cl and one S, it has 8 H at 2.46 to 2.96 Å and 1 S at 2.57 Å, where O had 1 S at 1.45 Å and 6 H at 2.44 to 2.87 Å, and lies 0.8 Å off the site, and 7 H atoms have moved 0.6 to 0.8 Å off their sites. At a charge of −1, it has 7 H at 2.30 to 2.79 Å, where O had 1 S at 1.45 Å and 3 H at 2.44 to 2.58 Å (of which 1 S is now 3.16 Å away), and lies 1.5 Å off the site, and 2 H atoms have moved 1.3 to 1.7 Å away from the defect's site.", "Formation energy, not settled: 2.30 eV with the Fermi level in mid-gap (1.08 eV at the valence-band top and 0.41 eV at the conduction-band bottom), with chemical potentials, counted from the elements at 0 K, of −2.21 eV for Cl and −2.56 eV for O, in equilibrium with elemental C, solid CH₄ from the Materials Project, solid H₂O from the Materials Project, solid (NH₄)₂S from OQMD, solid NH₄Cl from the Materials Project and solid (NH₄)₂S₅ from the Materials Project. By these energies the crystal can't form from H₂, N₂ and O₂ at 1000 K and 1 bar (−0.71 eV for H, −1.03 eV for N and −1.10 eV for O), so, of the growths that its competing phases allow, the one that needs the least of those gases is taken, whether or not it is the best. These energies put the crystal 171 meV per atom above its competing phases of other formulas, so it is taken as level with them, which narrows the chemical potentials' range or fixes them.", "At a charge of −1 the defect can capture a hole from the valence-band top, which frees 2.05 eV. Its luminescence isn't settled, since its levels aren't, so these numbers are only for information. The atoms then move, by 7.9 amu^½ Å in mass-weighted distance, and give 0.75 eV to phonons, so the emission peaks at 1.31 eV. Of that relaxation, 0.09 eV is the correction for the cell's size, mostly for the ions' polarisation beyond it. The motion and its forces are only those within the cell. By the forces that set off that motion, the phonons' mean energy is 60 meV, and so the Huang–Rhys factor is 12. That makes the band 0.50 eV wide at half its height in the cold, and 0.55 eV at 300 K. The two states' parabolas cross 0.57 eV up, which is the classical barrier to capture without light. Any error in HSE06's gap passes into these energies.", "At a charge of −1 at least one starting structure didn't settle, or rearranged the whole cell, and is left out."], "on_the_method": {"known_error": "Twenty donors' levels were 0.15 eV from measured ones on average, but the seven deeper than 0.1 eV were 0.4 off and the worst 1.4; formation energies were 0.5 eV off for Schottky and Frenkel pairs, nearly all in halides, and a like calculation of neutral oxygen vacancies was 0.8 eV off."}}, "run_times": {"this_property": ["Our DFT code, r²SCAN single point, 2 runs (76 atoms): 17 s (18 k-points) and 33 s (75 k-points) on 16 vCPUs (Intel Xeon).", "Our DFT code, r²SCAN single point with band energies, 3 runs (76 atoms): from 13 s (18 k-points, bands at 45 k-points) to 30 s (18 k-points, bands at 96 k-points) on 16 vCPUs, summing to 67 s.", "Our DFT code, HSE06 single point with band energies (76 atoms, 12 k-points, bands at 1 k-point): 4.8 min on 32 vCPUs (Intel Xeon).", "Our DFT code, r²SCAN DFPT Γ-point phonons, permittivity and Born charges with their ground state (76 atoms, 18 k-points, further k-points of its own for the field's response): 4.6 min on 16 vCPUs (AMD EPYC).", "pydefect, finite-size charge corrections, 17 runs: 2 to 4 s each on 4 vCPUs, summing to 51 s.", "Its runs, timed or not, include those on the perfect crystal, and any on an element, but not those behind its hull of competing phases."]}}